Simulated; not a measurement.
{"layers_of": "CoCp", "formula": "CoC5H5", "series": "Only the coverage changes.", "abbreviations": {"Cp": "cyclopentadienyl, C5H5"}, "face": "CoSi₂(111)", "about": "Part of a network of reactions for the thermal atomic layer deposition of CoSi2 on itself. The slab was cut from the crystal at rev-vdW-DF2's lattice (a = 5.349 Å), and is 10.7 Å thick, with its lowest 50% of atoms held and Si outermost. In rev-vdW-DF2 it had the lowest surface energy of 18 endings of 9 low-index faces that aren't polar, each in its smallest cell, at chemical potentials midway between those of the film's equilibria with its two neighbouring solids. In rev-vdW-DF2's tests of this slab with Cl, CO and an adatom, a finer k-mesh than the energies' moved an energy of adsorption by up to 0.02 eV (1.6%), a wider cell (where the site was the same) by 0.01 eV (1.2%), and more held layers by 0.09 eV (7.5%), where the percentages are of those energies' mean size.", "method": "Plane-wave PAW DFT in our DFT code. rev-vdW-DF2 made the structures and vibrations, from starts that learned potentials proposed, and r²SCAN+rVV10, optB88-vdW and RPBE are single points on those structures. optB88-vdW is close kin to rev-vdW-DF2, so their agreement shows little. RPBE has no dispersion, so it binds large fragments too weakly, to the slab and to each other. A star marks what is adsorbed. Energies are electronic, with no zero-point energy unless they say so. PET-MAD ran with D3 dispersion. The slab is Co36Si72, with its lowest 54 atoms held, in a cell of 1.12 nm² by 30 Å, with a dipole correction. Its k-mesh is 2×2 shifted for structures and 3×3 shifted for energies, which are extrapolated from a Gaussian smearing of 0.2 eV. Each energy had a search for lower electronic states. rev-vdW-DF2's also tested for a magnet, and the other methods have spin only where it found one. Each layer is the lowest that was found with every copy whole and touching the slab, and with no atom of the slab over about 1.8 Å from its site. It has to repeat with the cell, so an order that doesn't fit is missed. Copies may not come within bonding distance, of about 1.25 single bonds, except by metal, Si or B atoms, or as bare P. Nothing here tests a layer against breaking up, or against a compound of the film. The cell holds only a few copies, and some counts can't pack evenly in it. So where the binding jumps, and by how much, depends on the cell as well as on the ligand. ", "known_errors": ["Against 9 binding energies of H, O and small molecules on Ru, Rh and Ir, derived from measurements, the mean absolute error was 0.33 eV (29% of the mean size) in rev-vdW-DF2, 0.49 (43%) in r²SCAN+rVV10, 0.33 (29%) in optB88-vdW and 0.29 (25%) in RPBE. In rev-vdW-DF2, all of them were too strong. RPBE's error is mostly that of NH₃ and two alkanes, which it binds too weakly or not at all. In rev-vdW-DF2, 7 differences between them of over 0.2 eV (0.61 on average) were 25% off, and 100% had the right sign. So rev-vdW-DF2 missed our pass mark (0.2 eV and 25%, with differences under 50% off and 85% right in sign). Trends between faces are barely tested. No measured case had a halogen, a precursor or a large ligand, or was on Mo or a compound.", "Against the 7 densest layers seen in vacuum on Ru and Rh, the mean absolute error was 0.10 of a layer (17% of the mean size) in rev-vdW-DF2, 0.14 (23%) in r²SCAN+rVV10, 0.10 (17%) in optB88-vdW and 0.08 (14%) in RPBE. Ours end where one more molecule binds by under 30 kT, partly at assumed temperatures, and Cl's and Br's were 56% and 31% too dense in rev-vdW-DF2, though slow sticking may limit the measured ones. Against 2 measured falls of binding with coverage on Ru, the mean absolute error was 0.18 eV (41% of the mean size) in rev-vdW-DF2, 0.15 (34%) in r²SCAN+rVV10, 0.18 (40%) in optB88-vdW and 0.07 (16%) in RPBE. So rev-vdW-DF2 met our pass mark (20% in the layers, and 0.2 eV and 50% in the falls). No measured case was of a large ligand, or on Mo or a compound.", "For 42 random fragments and faces, a search twice as long from another seed differed by 0.010 eV a copy on average over 216 counts (4% of their mean change with coverage), and 0.24 at worst, where no atom of the slab had moved by over 0.8 Å. Where one had, it was 0.037 eV a copy on average over 69 counts (11% of their mean change with coverage), and 0.23 at worst.", "In 54 random cases with no spin in the narrower cells, VASP's r²SCAN+rVV10 gave the changes in a copy's mean energy with coverage within 0.011 eV of this program's on average (2.4% of their mean size), and 0.05 eV at worst."], "search": "At each count the learned potential PET-MAD began 64 to 96 relaxations, of ordered and random arrangements and of changes to the lowest. Another learned potential also ranked the lowest, with short anneals. DFT relaxed up to 4 of each count, and a lower one may exist.", "reaction": "Co(solid) + 5 CH4(g) → Co(Cp)* + 7.5 H2(g)", "how_to_read": "A further copy's energy is the mean for those added since the row before. Structures have z from the clean slab's highest atom, and leave out H. Distances between copies leave out H.", "clean_face_in_rev-vdW-DF2": {"sides_Å": [[11.35, 0.0], [-5.67, 9.83]], "repeats_of_its_smallest_cell": 9, "work_function_eV": 5.15, "highest_atoms_Å": "Si 0.03 2.17 -1.44; Si -1.86 5.44 -1.44; Si -3.75 8.72 -1.44; Si 3.81 2.17 -1.44; Si 1.92 5.44 -1.44; Si 0.03 8.72 -1.44; Si 7.59 2.17 -1.44; Si 5.70 5.44 -1.44; Si 3.81 8.72 -1.44; Co 1.92 1.08 -0.68; Co 0.03 4.35 -0.68; Co -1.86 7.63 -0.68; Co 5.70 1.08 -0.68; Co 3.81 4.35 -0.68; Co 1.92 7.63 -0.68; Co 9.48 1.08 -0.68; Co 7.59 4.35 -0.68; Co 5.70 7.63 -0.68; Si 11.37 -0.01 0.00; Si 9.48 3.26 0.00; Si 7.59 6.54 0.00; Si 3.80 -0.01 0.00; Si 1.91 3.26 0.00; Si 0.02 6.54 0.00; Si 7.59 -0.01 0.00; Si 5.70 3.26 0.00; Si 3.80 6.54 0.00"}, "layers": [{"copies": 1, "per_nm²": 0.9, "each_further_copy_eV": {"rev-vdW-DF2": 4.06, "r²SCAN+rVV10": 4.7, "optB88-vdW": 4.17, "RPBE": 5.32, "range": "1.26 eV, 28% of their mean size (0.64 eV without RPBE)", "signs": "agree"}, "in_rev-vdW-DF2": {"copies_by_their_bonds": {"Co to 3 Co and 4 Si": 1}, "bonds_to_the_slab_Å": {"Co–Co": "2.73 to 2.74", "Co–Si": "2.48 to 2.61"}, "mean_bader_charge_e": 0.17, "work_function_eV": 4.13, "largest_move_of_a_slab_atom_Å": 0.11, "structure_Å": "Co -1.87 5.45 1.06; C -1.88 6.65 2.77; C -0.71 5.82 2.76; C -1.14 4.46 2.74; C -2.57 4.44 2.75; C -3.03 5.79 2.76"}}, {"copies": 2, "per_nm²": 1.8, "each_further_copy_eV": {"rev-vdW-DF2": 4.36, "r²SCAN+rVV10": 5.04, "optB88-vdW": 4.43, "RPBE": 5.71, "range": "1.35 eV, 28% of their mean size (0.68 eV without RPBE)", "signs": "agree"}, "mean_of_all_copies_eV": {"rev-vdW-DF2": 4.21, "r²SCAN+rVV10": 4.87, "optB88-vdW": 4.3, "RPBE": 5.52}, "in_rev-vdW-DF2": {"copies_by_their_bonds": {"Co to 3 Co and 4 Si": 2}, "bonds_to_the_slab_Å": {"Co–Co": "2.73 to 2.75", "Co–Si": "2.48 to 2.63"}, "to_the_nearest_other_copy_Å": "4.27", "mean_bader_charge_e": 0.09, "work_function_eV": 3.65, "largest_move_of_a_slab_atom_Å": 0.11, "structure_Å": "Co 7.58 2.17 1.09; C 8.80 2.37 2.77; C 7.75 3.34 2.80; C 6.50 2.65 2.81; C 6.77 1.25 2.78; C 8.19 1.07 2.76; Co -3.79 8.75 1.06; C -5.03 8.66 2.74; C -4.09 7.59 2.77; C -2.77 8.15 2.78; C -2.91 9.58 2.76; C -4.30 9.90 2.73"}}, {"copies": 3, "per_nm²": 2.7, "each_further_copy_eV": {"rev-vdW-DF2": 4.54, "r²SCAN+rVV10": 5.29, "optB88-vdW": 4.57, "RPBE": 6.0, "range": "1.46 eV, 29% of their mean size (0.75 eV without RPBE)", "signs": "agree"}, "mean_of_all_copies_eV": {"rev-vdW-DF2": 4.32, "r²SCAN+rVV10": 5.01, "optB88-vdW": 4.39, "RPBE": 5.68}, "in_rev-vdW-DF2": {"copies_by_their_bonds": {"Co to 3 Co and 4 Si": 3}, "bonds_to_the_slab_Å": {"Co–Co": "2.72 to 2.74", "Co–Si": "2.50 to 2.63"}, "to_the_nearest_other_copy_Å": "4.27 to 4.28", "mean_bader_charge_e": 0.03, "work_function_eV": 3.42, "largest_move_of_a_slab_atom_Å": 0.12, "structure_Å": "Co 7.53 2.19 1.09; C 8.51 1.53 2.82; C 8.44 2.95 2.81; C 7.06 3.33 2.78; C 6.28 2.13 2.76; C 7.17 1.02 2.79; Co -3.78 8.75 1.09; C -4.88 8.30 2.81; C -3.65 7.56 2.81; C -2.57 8.51 2.78; C -3.14 9.82 2.77; C -4.56 9.69 2.79; Co 1.91 5.44 1.09; C 2.45 4.31 2.76; C 3.15 5.55 2.76; C 2.18 6.60 2.81; C 0.89 6.01 2.83; C 1.05 4.59 2.79"}}, {"copies": 4, "per_nm²": 3.6, "each_further_copy_eV": {"rev-vdW-DF2": 6.89, "r²SCAN+rVV10": 8.18, "optB88-vdW": 6.67, "RPBE": 9.16, "range": "2.49 eV, 32% of their mean size (1.51 eV without RPBE)", "signs": "agree"}, "mean_of_all_copies_eV": {"rev-vdW-DF2": 4.96, "r²SCAN+rVV10": 5.8, "optB88-vdW": 4.96, "RPBE": 6.55}, "in_rev-vdW-DF2": {"copies_by_their_bonds": {"Co to 1 Co and 3 Si": 1, "Co to 1 Co and 4 Si": 1, "C to 1 Si; Co to 3 Co and 4 Si": 1, "Co to 2 Co and 4 Si": 1}, "bonds_to_the_slab_Å": {"Co–Co": "2.44 to 2.80", "Co–Si": "2.27 to 2.82", "C–Si": "2.06"}, "to_the_nearest_other_copy_Å": "3.22 to 3.47", "mean_bader_charge_e": -0.21, "work_function_eV": 3.86, "largest_move_of_a_slab_atom_Å": 0.33, "structure_Å": "Co 2.00 7.61 1.54; C 1.41 8.50 3.36; C 2.75 8.89 3.02; C 3.54 7.72 2.95; C 2.70 6.59 3.24; C 1.39 7.08 3.49; Co -3.46 8.43 1.21; C -2.65 9.14 3.04; C -4.01 8.74 3.25; C -4.11 7.36 2.92; C -2.83 6.90 2.50; C -1.93 8.00 2.56; Co 7.50 2.07 0.77; C 5.57 4.11 2.87; C 6.82 3.78 3.35; C 7.13 2.42 2.97; C 6.02 1.89 2.28; C 5.04 2.99 2.10; Co 0.13 2.50 1.16; C -0.02 4.03 2.57; C 1.29 3.45 2.61; C 1.15 2.07 2.93; C -0.24 1.79 3.10; C -0.96 3.01 2.89"}}], "denser_layers": "With 5 copies PET-MAD's relaxations left no such layer: a copy rose out of contact with the slab (20 starts); two copies came within bonding distance (10 starts); a copy broke up (2 starts). DFT didn't try that count. So the last row is where the search ended, and a real layer may saturate before or after it.", "whether_the_methods_agree_on_further_copies": {"margin_eV": 0.05, "on_each_member's_sign": {"agree": 4, "disagree": 0}, "on_each_pair's_order": {"agree": 6, "disagree": 0}}, "run_times": ["a search for a fragment's layers with the learned potential PET-MAD (174 atoms): 3,640 s on 16 vCPUs (AMD EPYC).", "anneals by molecular dynamics, and relaxations with a learned potential, and not DFT, 4 runs (119 to 152 atoms): 82 to 117 s each on one shared H100.", "relaxations with a learned potential, and not DFT, 4 runs (119 to 152 atoms): 1 to 2 s each on one shared H100.", "rev-vdW-DF2 relaxation of a slab in our DFT code, 12 runs (108 to 152 atoms): 32 to 807 s each on 16 vCPUs (AMD EPYC).", "rev-vdW-DF2 single point on a slab in our DFT code, with a search for lower electronic states, 6 runs (108 to 152 atoms): 27 to 418 s each on 16 vCPUs (AMD EPYC).", "r²SCAN+rVV10 single point on a slab in our DFT code, with a search for lower electronic states, 5 runs (108 to 152 atoms): 159 to 333 s each on 16 vCPUs (AMD EPYC).", "optB88-vdW single point on a slab in our DFT code, with a search for lower electronic states, 5 runs (108 to 152 atoms): 43 to 109 s each on 16 vCPUs (AMD EPYC).", "RPBE single point on a slab in our DFT code, with a search for lower electronic states, 5 runs (108 to 152 atoms): 38 to 78 s each on 16 vCPUs (AMD EPYC)."]}